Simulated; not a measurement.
{"formula": "MgHg2S3", "space_group": "Imm2", "property": "point defect", "of": {"defect": "interstitial S"}, "method": {"name": "r²SCAN+rVV10 supercell at one k-point, searched from several starting structures in PBEsol, corrected for its size, and set against HSE06's band edges", "program": "VASP 6.6.1, with our DFT code for the band edges and the permittivity, and pydefect 0.10.1 for the correction"}, "notes": ["Charges from +4 to −2 were calculated, in a supercell of 48 atoms whose images lie 10.1 Å apart. There, at one mean-value k-point, away from Γ, VASP relaxed 25 defect structures with PBEsol, and then, with r²SCAN+rVV10, the best at each charge that the defect held. A relaxation stops, often at its first step in the second functional, once it is predicted to gain under 4 meV more in the first or 8 meV in the second, and that gain is counted. One that runs out of steps may have up to 50 meV left. The size correction (after Kumagai and Oba) uses a static permittivity of 13.0 to 15.6 by axis.", "The remaining notes are on the crystal's structure and ground state.", "Without spin–orbit coupling, a narrow gap in r²SCAN+rVV10 of a compound of Sb, Te, Hg or Tl can be too wide as well as too narrow."], "caution": "Some of these results are doubtful; see the notes after them.", "structure": {"cell": {"a": 4.125, "b": 12.313, "c": 5.781}, "sites": [["Mg", "2a", 0, 0, 0], ["Hg", "4d", 0, 0.3348, 0.0057], ["S", "2b", 0, 0.5, 0.2739], ["S", "4d", 0, 0.161, 0.2455]], "relaxed_in": "r²SCAN+rVV10", "starting_structure": "a calculated one from the Alexandria database"}, "values": {"host_band_gap_eV": 1.54, "stable_charges": [3, 2, 0], "transition_levels": [{"charges": "+3/+2", "above_valence_band_eV": 0.01, "below_conduction_band_eV": 1.53}, {"charges": "+2/0", "above_valence_band_eV": 0.52, "below_conduction_band_eV": 1.02}], "formation_energy_with_fermi_level_at_valence_band_top_eV": {"+4": 0.2, "+3": 0.07, "+2": 0.08, "+1": 0.76, "0": 1.11}, "formation_energy_with_fermi_level_in_mid_gap_eV": 1.11, "growth_for_these_energies": {"favours_the_defect": "most", "chemical_potentials_from_elements_at_0_K_eV": {"S": -0.01}, "in_equilibrium_with": ["the phases into which the crystal would decompose, in its place", "solid MgS from the Materials Project", "solid MgS₂ (structure by analogy)"]}, "opposite_growth": {"chemical_potentials_from_elements_at_0_K_eV": {"S": -0.48}, "in_equilibrium_with": ["the phases into which the crystal would decompose, in its place", "elemental Hg", "solid HgS from the Materials Project"], "adds_to_formation_energy_eV": 0.47}, "unpaired_electrons": {"+3": 1, "+2": 0, "0": 0}}, "ground_state": {"method": "r²SCAN+rVV10", "program": "our DFT code", "energy_above_hull_meV_per_atom": 54, "magnetic_order": "none"}, "notes_on_the_results": {"notes": ["Aligned by the mean electrostatic potential, HSE06's valence-band top lies 0.36 eV below r²SCAN+rVV10's, and its conduction-band bottom 0.25 eV above r²SCAN+rVV10's, whose gap is 0.93 eV with the supercell's settings. These values leave out spin–orbit coupling, which narrows the ground state's gap by 0.02 eV. Unless it is said below, a deep level stays put while those edges move, so its depth changes by that edge's shift.", "The level (+2/0) takes more than one electron at once (negative U), and there the charge +1 lies 0.17 eV higher.", "At a charge of 0, it has 1 S at 2.11 Å and 2 Mg at 2.55 Å, and one S atom has moved 1.1 Å away from it. At a charge of +2, it has 2 S at 2.02 to 2.11 Å, and one Hg atom has moved 1.4 Å away from it. At a charge of +3, with one unpaired electron and 68% of the atoms' spin on two S, it has 2 S at 1.96 to 2.05 Å, and one Hg atom has moved 1.5 Å away from it.", "At a charge of +4 it or the atoms near it can rearrange, but the best such structure that was found misses being stable by 0.14 eV where it comes nearest: it has 3 S at 2.07 Å, and 2 Hg atoms have moved 1.1 to 1.2 Å away from it.", "These energies put the crystal 54 meV per atom above its competing phases of other formulas, so it is taken as level with them, which narrows the chemical potentials' range or fixes them. From its element at 0 K, whatever else that would form, it costs 0.02 eV less.", "At a charge of +2 the defect can capture an electron from the conduction-band bottom, which frees 0.85 eV. Its luminescence isn't settled, since with the atoms held the charge of +1 didn't stay on the defect, so these numbers are only for information. The atoms then rearrange, by 26.9 amu^½ Å in mass-weighted distance, and give 1.43 eV to phonons, which is more than that, so it gives off no light. Of that relaxation, 0.07 eV is the correction for the cell's size, mostly for the ions' polarisation beyond it. The motion and its forces are only those within the cell. An atom moves by 1.5 Å or more, so that distance is too long if a like site lies nearer. By the forces that set off that motion, the phonons' mean energy is 5 meV, and so the Huang–Rhys factor is 266. The two states' parabolas cross 0.06 eV up, which is the classical barrier to capture without light. Any error in HSE06's gap passes into these energies. This capture is at the level (+2/+1), 0.69 eV above the valence-band top and 0.85 eV below the conduction-band bottom. That isn't among the levels above, since the state at a charge of +1 misses being stable by 0.17 eV where it comes nearest. In that state, with one unpaired electron and 63% of the atoms' spin on two S, it has 1 S at 2.04 Å, and one S atom has moved 1.0 Å away from it.", "That near the valence-band top, and at so high a charge, (+3/+2) may not lie in the gap at all, given the error of the correction for the cell's size.", "With the Fermi level at the valence-band top, the formation energy is 5.61 eV at a charge of −2. By these runs that charge is never stable, and in a larger cell the defect may not keep it.", "No growth is in equilibrium with so unstable a crystal. Its own atoms' chemical potentials are on average 0.05 eV higher than those that are used, and one element's may be many times that, which would shift the formation energies, but not the levels.", "The size correction reaches 2.1 eV, so the energy at a charge of +4 is less sure. The level (+3/+2) lies inside r²SCAN's own valence band, and would leave the gap if it moved with that edge to HSE06's. Each charge's spin was chosen at a k-point that splits degenerate levels, and in PBEsol unless another came close there, so a higher one may be the true one. Only its likeliest places were calculated, so a lower one may have been missed. Only the nearest neighbours are listed, so longer bonds may be left out.", "Another form of this crystal is 1 meV per atom lower, so this one may be unstable to a distortion that this supercell can't hold."], "on_the_method": {"known_error": "This sort of defect wasn't checked systematically, but donors' levels deeper than 0.1 eV were 0.4 eV from measured ones on average, and anion vacancies' 0.6 eV; formation energies were 0.5 eV off for Schottky and Frenkel pairs, nearly all in halides, and a like calculation of neutral oxygen vacancies was 0.8 eV off."}}, "run_times": {"this_property": ["Our DFT code, r²SCAN single point, 2 runs (6 atoms): 4 s (64 k-points) and 12 s (243 k-points) on 4 vCPUs (Intel Xeon 6975P-C).", "Our DFT code, r²SCAN single point with band energies (6 atoms, 144 k-points, bands at 162 k-points): 7 s on 16 vCPUs (AMD EPYC).", "Our DFT code, r²SCAN single point with band energies (6 atoms, 144 k-points, bands at 4 k-points): 7 s on 4 vCPUs (Intel Xeon Platinum 8488C).", "Our DFT code, HSE06 single point (6 atoms, 135 k-points): 48 s on 16 vCPUs (AMD EPYC).", "Our DFT code, r²SCAN single point with band energies (6 atoms, 135 k-points, bands at 4 k-points): 10 s on 4 vCPUs (AMD EPYC).", "Our DFT code, r²SCAN DFPT Γ-point phonons, permittivity and Born charges with their ground state (6 atoms, 144 k-points, 972-point k-mesh for the density and further k-points of its own for the field's response): 58 s on 16 vCPUs (AMD EPYC).", "pydefect, finite-size charge corrections, 27 runs: 2 to 4 s each on 4 vCPUs (AMD EPYC), summing to 76 s.", "Its runs, timed or not, include those on the perfect crystal, and any on an element, but not those behind its hull of competing phases."]}}